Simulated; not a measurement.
{"formula": "SmPdSb", "space_group": "P6_3/mmc", "property": "optical response and colour of a metal", "method": {"name": "r²SCAN", "program": "our DFT code", "known_error": "In our tests on 21 metals, its reflectance near 633 nm missed the measured one by 4 percentage points in the median, but by 19 to 28 in copper, TiN and AuAl₂, and in an earlier test by 38 in VN."}, "notes": ["The spectrum is that of independent particles, without local fields or spin–orbit coupling. The free electrons' damping isn't calculated, but taken as 0.1 eV. The transitions between bands are smeared by 0.1 eV, and their lifetimes, which would smooth peaks and dips, are left out.", "A reflectance is a flat surface's at normal incidence, and the colour is that of its mirror reflection in daylight. They and ε are means over polarisations. The film is free-standing and has that mean ε, and the sunlight is AM1.5G. The sphere is far smaller than the wavelength, and a value for a range is a mean over photon energy. The dip is the lowest clear local minimum from 390 to 750 nm, and its place is only rough.", "The 4f electrons of Sm are held in the core, so every transition from or to them is missing.", "The lowest plasmon is taken as the first energy at which ε₁ rises through zero with an ε₂ under 2, or under 5 if that zero is sharp. The strongest peak of energy loss can lie far higher. Over 8 eV ε₁ often grazes zero, so the plasmon can be many eV wide, and another zero could have counted. Its energy hasn't been tested against measurement.", "The remaining notes are on the crystal's structure and ground state.", "A real form can lie above another if it is made at high pressure or temperature. DFT can also misrank two forms, as r²SCAN puts rutile above anatase, and hcp Co above bcc.", "Sm is calculated as trivalent, with its 4f electrons held in the core, so their moment and levels are left out. Its PAW file is pslibrary's, regenerated with an added f projector that was set by agreement with VASP.", "The ground state's values with spin–orbit coupling are our DFT code's without it, plus the changes that VASP finds in r²SCAN, since our DFT code can't add it with our PAW files that hold 4f electrons in the core."], "structure": {"cell": {"a": 4.563, "c": 7.886}, "sites": [["Sm", "2a", 0, 0, 0], ["Pd", "2c", "1/3", "2/3", 0.25], ["Sb", "2d", "1/3", "2/3", 0.75]], "relaxed_in": "r²SCAN", "starting_structure": "a calculated one from the Materials Project"}, "values": {"unscreened_plasma_energy_of_free_electrons_eV": 1.88, "least_unscreened_plasma_energy_over_polarisations_eV": 1.26, "polarisation_of_plasmon_and_onset": "across c", "lowest_plasmon_eV": 13.58, "interband_onset_eV": null, "reflectance_percent": {"450 nm": 38, "550 nm": 48, "633 nm": 50, "650 nm": 50}, "permittivity_at_633_nm": {"ε1": 5.1, "ε2": 20}, "dip_in_reflectance": {"wavelength_nm": 430, "reflectance_percent": 37}, "interband_ε2": {"0.5 eV": 2.9, "0.75 eV": 1.8, "1 eV": 8.1, "1.25 eV": 38, "1.5 eV": 23, "2 eV": 20, "3 eV": 12, "5 eV": 8.8}, "colour_CIELAB": {"L*": 75, "a*": 0, "b*": 11, "C*": 11}, "sunlight_absorbed_by_an_opaque_piece_percent": 51, "daylight_through_a_10_nm_film_percent": 28, "width_of_hyperbolic_range_eV": 0.1, "absorption_of_a_small_sphere_in_water_um2_per_um3": {"400 to 700 nm": 15, "700 to 1350 nm": 3.3}, "mean_interband_ε2_from_800_to_2500_nm": 16}, "ground_state": {"method": "r²SCAN", "program": "our DFT code", "energy_above_hull_meV_per_atom": 73, "magnetic_order_without_4f_moments": "none"}, "notes_on_the_results": {"notes": ["The free electrons' plasma energy is 1.88 eV (2.1 across c and 1.3 along c). The plasmon is given for light polarised across c, where the crystal conducts best. That polarisation's ε₁ first rises through zero at 0.51 eV, but with an ε₂ of 7.2 that is too damped to count as a plasmon. The lowest zero that is sharp, or has little loss, is the plasmon at 13.58 eV.", "Up to 8 eV, the mean ε₂ of the transitions between bands has local peaks of 37 at 1.3 eV, 13 at 3.5 eV and 7.4 at 6.6 eV. For light polarised across c, the ε₂ of the transitions between bands is already over 1 at 0.3 eV, the lowest energy that is looked at, so no onset is given. A clear window, in which it stays under 1 just above the plasmon, is looked for only where the plasmon lies under 5 eV.", "At 633 nm, depending on the polarisation, it reflects 53% across c and 44% along c, a contrast of 9 points.", "The absorption of a small sphere of it in water has no strong, clear peak between 0.5 and 5 eV, but rises to 50 μm² per μm³ by 5 eV. The sphere's plasmon needs ε₁ near −3.5 and a small ε₂.", "From 0.3 eV, the lowest energy that is looked at, to 0.40 eV the crystal is hyperbolic: ε₁ is negative for one polarisation and positive for another, and in both larger in size than ε₂. The loss matters least at 0.36 eV, where ε is −22 + 19i across c and 16 + 4.6i along c. Its upper end is set by the negative ε₁, and just beyond it ε is −12 + 12i across c.", "The remaining notes are on the crystal's structure and ground state.", "The crystal lies 73 meV per atom above another structure of this formula, one built by analogy with a form of YPdSb, in space group F-43m."]}, "run_times": {"this_property": ["Our DFT code, r²SCAN single point with independent-particle optics (6 atoms, 600 k-points, 61 empty bands): 16 min on 4 vCPUs (AMD EPYC)."]}}